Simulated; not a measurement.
{"material": "AlN with Yb on 8.33% of the cation sites, stress-free", "wanted": "its permittivity, stiffness and piezoelectric constants", "series": ["AlN with 4 X on cation sites, in a cell of 48 formula units, stress-free: the element X changes", "AlN with n Yb on cation sites, in a cell of 48 formula units, stress-free: the number n changes"], "method": "Plane-wave PAW DFT in our DFT code, at 0 K, in a neutral periodic cell of 48 formula units, Al44Yb4N48, with a smooth cutoff centred at 570 eV (510 in HSE06). Structures were searched with the learned potential PET-MAD, and relaxed on the forces of r²SCAN+rVV10. The cations are in one fixed quasi-random arrangement. The cell's a and c are relaxed, and it keeps its hexagonal shape. The 4f shell of Yb is held in the core. Values in r²SCAN, PBEsol, LDA and HSE06 are each relaxed again in that functional, on its own lattice. Gaps are between the last filled and the first empty level on four k-points that include Γ, after a search for lower electronic states. Optical permittivities and Born charges are by perturbation theory, on k-points that our DFT code refines. The ions' harmonic response, the stiffness and the Berry phases are by finite differences on the k-point (¼, ¼, ¼), and in HSE06 on those four points.", "definitions": "Permittivities are relative and at fixed strain, stiffnesses are at fixed field, and piezoelectric constants are the proper ones. All are those of one domain, with no part from moving walls, hopping defects or a change of phase. Axis 3 is c, from a cation to the anion that it bonds along c, and the tensors are averaged about it. d33f = e33/C33 and e31f = e31 − e33·C13/C33 are a clamped film's, kt² = e33²/(e33² + ε₀·ε33·C33), and the sound speed is the longitudinal one at open circuit. The effective polar frequency is that at which one vibration with all the Born charges' strength would give the ions' part of the permittivity. The shifts are means along axis 3, for a field or a strain along it, and linearity is tested only there. Coordinations are Hoppe's effective ones.", "known_errors": ["Mean errors of r²SCAN+rVV10 against measurements at room temperature, with marks that were set beforehand: undoped wurtzites' stiffness, 5% on 15 values (mark 10%); undoped wurtzites' piezoelectric constants, 17% on 6 values (mark 20%); undoped wurtzites' static permittivity, 8% on 5 values (mark 15%); AlScN's stiffness, 5% on 14 values (mark 10%) and 8% on 6 changes with doping (mark 50%); AlScN's piezoelectric constants e, 10% on 11 values (mark 20%) and 22% on 2 changes with doping (mark 50%); AlScN's piezoelectric constants d, 13% on 7 values (mark 30%); d33 in wurtzite alloys other than AlScN, 57% on 4 values (mark 30%), which misses; their gain in d33, 37% on 6 changes with doping (mark 50%); AlN alloys' coupling, 36% on 7 values (mark 30%) and 65% on 2 changes with doping (mark 50%), which misses; AlN alloys' sound speed, 6% on 5 values (mark 7%) and 20% on 3 changes with doping (mark 50%); AlN alloys' static permittivity, 19% on 8 values (mark 20%); wurtzites' optical permittivity, 12% on 11 values (mark 10%) and 37% on 5 changes with doping (mark 50%), which misses.", "For AlN and its alloys alone, the sizes were off by these amounts: static permittivity −35 to +15% (9 values); constants e −13 to +24% (14 values); constants d −22 to +28% (9 values); coupling −4 to +94% (7 values); stiffness −16 to +14% (19 values); optical permittivity −6 to −3% (3 values).", "Most alloys' measured values are films' or resonators', and laboratories differ by up to about half, so that error may not all be the method's. Strained films, GaN's piezoelectric constants and hosts other than AlN, GaN and ZnO weren't checked against measurements.", "Against denser k-meshes, in three alloys, the semilocal permittivities, stiffnesses and e33 moved by 0.2% at most, and the shears' e by under 2%.", "In 8 polar cells VASP, along our DFT code's patterns of shifts, differed on average by 12.6% in the ions' part of ε33, 1.2% in e33 and 0.3% in C33.", "In 12 nitride alloys, the standard deviation between two or three quasi-random arrangements was 0 to 8% in e33, 1 to 12% in d33f and 0 to 5% in ε33."], "phases": {"wurtzite": {"static_permittivity_33": {"r²SCAN+rVV10": 10.01, "r²SCAN": 10.03, "PBEsol": 10.68, "LDA": 10.41, "HSE06": 10.01}, "static_permittivity_11": {"r²SCAN+rVV10": 8.23, "r²SCAN": 8.25, "PBEsol": 8.74, "LDA": 8.54, "HSE06": 8.17}, "optical_permittivity_33": {"r²SCAN+rVV10": 4.6, "r²SCAN": 4.58, "PBEsol": 5.02, "LDA": 4.92, "HSE06": 4.5}, "optical_permittivity_11": {"r²SCAN+rVV10": 4.41, "r²SCAN": 4.4, "PBEsol": 4.8, "LDA": 4.71, "HSE06": 4.32}, "e33_C_per_m2": {"r²SCAN+rVV10": 1.72, "r²SCAN": 1.67, "PBEsol": 1.79, "LDA": 1.87, "HSE06": 1.74}, "e31_C_per_m2": {"r²SCAN+rVV10": -0.66, "r²SCAN": -0.63, "PBEsol": -0.69, "LDA": -0.72, "HSE06": -0.66}, "e15_C_per_m2": {"r²SCAN+rVV10": -0.32, "r²SCAN": -0.3, "PBEsol": -0.34, "LDA": -0.35, "HSE06": -0.32}, "d33_pm_per_V": {"r²SCAN+rVV10": 7.3, "r²SCAN": 7.1, "PBEsol": 8.6, "LDA": 8.7, "HSE06": 7.6}, "d31_pm_per_V": {"r²SCAN+rVV10": -3.0, "r²SCAN": -2.9, "PBEsol": -3.5, "LDA": -3.5, "HSE06": -3.1}, "d15_pm_per_V": {"r²SCAN+rVV10": -2.8, "r²SCAN": -2.7, "PBEsol": -3.3, "LDA": -3.3, "HSE06": -2.8}, "d33f_pm_per_V": {"r²SCAN+rVV10": 5.22, "r²SCAN": 5.07, "PBEsol": 5.94, "LDA": 5.91, "HSE06": 5.35}, "e31f_C_per_m2": {"r²SCAN+rVV10": -1.27, "r²SCAN": -1.21, "PBEsol": -1.37, "LDA": -1.44, "HSE06": -1.29}, "thickness_coupling_kt2_percent": {"r²SCAN+rVV10": 9.2, "r²SCAN": 8.7, "PBEsol": 10.1, "LDA": 10.7, "HSE06": 9.5}, "C33_GPa": {"r²SCAN+rVV10": 329, "r²SCAN": 329, "PBEsol": 302, "LDA": 315, "HSE06": 325}, "C11_GPa": {"r²SCAN+rVV10": 365, "r²SCAN": 364, "PBEsol": 340, "LDA": 356, "HSE06": 364}, "C12_GPa": {"r²SCAN+rVV10": 142, "r²SCAN": 139, "PBEsol": 138, "LDA": 146, "HSE06": 142}, "C13_GPa": {"r²SCAN+rVV10": 117, "r²SCAN": 115, "PBEsol": 116, "LDA": 123, "HSE06": 118}, "C44_GPa": {"r²SCAN+rVV10": 112, "r²SCAN": 112, "PBEsol": 102, "LDA": 106, "HSE06": 112}, "sound_speed_along_c_km_per_s": {"r²SCAN+rVV10": 9.43, "r²SCAN": 9.42, "PBEsol": 9.11, "LDA": 9.23, "HSE06": 9.4}, "gap_eV": {"r²SCAN+rVV10": 4.36, "r²SCAN": 4.38, "PBEsol": 3.65, "LDA": 3.91, "HSE06": 5.11}, "lattice_constants_A": {"r²SCAN+rVV10": [3.16, 5.011], "r²SCAN": [3.163, 5.019], "PBEsol": [3.168, 5.018], "LDA": [3.143, 4.977], "HSE06": [3.162, 5.008]}, "what_explains_them_in_r²SCAN+rVV10": {"c_over_a": 1.586, "mean_u": 0.3843, "least_and_most_buckling_of_a_column_A": [0.43, 0.64], "volume_per_cation_site_A3": 21.66, "density_g_per_cm3": 4.075, "by_element": {"Al": {"coordination": 4.0, "bond_A": 1.898, "bader_charge_e": 2.5, "born_charge_11_33_e": [2.55, 2.7], "shift_against_N_pm_per_MV_per_cm": 0.22, "shift_against_N_pm_per_percent_of_strain": 0.9}, "Yb": {"coordination": 4.0, "bond_A": 2.154, "bader_charge_e": 1.92, "born_charge_11_33_e": [2.91, 3.17], "shift_against_N_pm_per_MV_per_cm": 0.36, "shift_against_N_pm_per_percent_of_strain": 2.71}, "N": {"coordination": 3.9, "bond_A": 1.906, "bader_charge_e": -2.45, "born_charge_11_33_e": [-2.58, -2.74]}}, "largest_shear_stress_that_the_held_shape_leaves_GPa": 0.4, "effective_polar_frequency_11_33_per_cm": [647, 577], "ions'_part_of_the_permittivity_33": {"linear": 5.41, "between fields of ±1 MV/cm": 5.4}, "with_the_ions_clamped": {"e33_C_per_m2": -0.45, "C33_GPa": 440}, "ions'_part_of_e33_C_per_m2": {"linear": 2.17, "between strains of ±0.5%": 2.17}}}}, "changes": {"from": "AlN, stress-free", "the wurtzite phase's static permittivity along c": {"r²SCAN+rVV10": 0.86, "r²SCAN": 0.86, "PBEsol": 0.89, "LDA": 0.88, "HSE06": 0.86, "methods_agree_on_the_sign": "yes"}, "the wurtzite phase's e33, in C/m²": {"r²SCAN+rVV10": 0.21, "r²SCAN": 0.21, "PBEsol": 0.2, "LDA": 0.23, "HSE06": 0.21, "methods_agree_on_the_sign": "yes"}, "the wurtzite phase's d33 with its plane clamped, in pm/V": {"r²SCAN+rVV10": 1.3, "r²SCAN": 1.26, "PBEsol": 1.46, "LDA": 1.48, "HSE06": 1.33, "methods_agree_on_the_sign": "yes"}, "the wurtzite phase's thickness coupling kt², in %": {"r²SCAN+rVV10": 2.4, "r²SCAN": 2.3, "PBEsol": 2.5, "LDA": 2.8, "HSE06": 2.4, "methods_agree_on_the_sign": "yes"}, "the wurtzite phase's C33, in GPa": {"r²SCAN+rVV10": -55, "r²SCAN": -55, "PBEsol": -52, "LDA": -56, "HSE06": -56, "methods_agree_on_the_sign": "yes"}}, "r²SCAN+rVV10_structure_of_the_wurtzite_phase": {"cell_A": [[9.479, 0.0, 0.0], [0.0, 10.945, 0.0], [0.0, 0.0, 10.023]], "fractional_positions": {"Al": "0.9989 0.0023 0.0002; 0.1650 0.2504 0.9991; 0.0014 0.1667 0.2507; 0.1575 0.4147 0.2466; 0.9938 0.9993 0.5008; 0.1599 0.2520 0.5002; 0.9997 0.1671 0.7496; 0.1619 0.4184 0.7543; 0.9982 0.5008 0.9999; 0.1643 0.7495 0.0005; 0.0030 0.6675 0.2504; 0.1591 0.9157 0.2455; 0.9932 0.4980 0.5015; 0.1588 0.7539 0.5006; 0.0008 0.6657 0.7499; 0.1625 0.9164 0.7566; 0.3322 0.0003 0.0027; 0.5007 0.2467 0.0058; 0.3298 0.1723 0.2469; 0.5070 0.4078 0.2491; 0.5066 0.2444 0.4954; 0.3310 0.1610 0.7544; 0.3313 0.5017 0.0095; 0.4957 0.7527 0.9949; 0.3287 0.6786 0.2480; 0.5021 0.9199 0.2452; 0.5058 0.7538 0.5067; 0.3272 0.6713 0.7530; 0.5009 0.9173 0.7556; 0.6688 0.0004 0.9995; 0.8342 0.2489 0.0001; 0.6702 0.1634 0.2498; 0.8366 0.4104 0.2510; 0.6744 0.9970 0.4999; 0.8335 0.2484 0.4996; 0.6687 0.1594 0.7491; 0.8388 0.4155 0.7516; 0.6696 0.4955 0.0020; 0.8395 0.7535 0.9969; 0.8388 0.9208 0.2498; 0.6782 0.4989 0.5043; 0.8356 0.7506 0.5058; 0.6720 0.6699 0.7523; 0.8359 0.9174 0.7511", "Yb": "0.3327 0.9994 0.4914; 0.4994 0.4123 0.7476; 0.3296 0.5033 0.4802; 0.6666 0.6689 0.2444", "N": "0.0000 0.0051 0.1886; 0.1638 0.2511 0.1873; 0.9984 0.1636 0.4423; 0.1399 0.4080 0.4322; 0.0002 0.0016 0.6922; 0.1674 0.2508 0.6933; 0.0000 0.1673 0.9394; 0.1661 0.4176 0.9463; 0.9962 0.5019 0.1890; 0.1632 0.7502 0.1884; 0.9979 0.6632 0.4428; 0.1418 0.9103 0.4322; 0.9998 0.4994 0.6923; 0.1628 0.7539 0.6921; 0.0009 0.6655 0.9390; 0.1645 0.9166 0.9469; 0.3301 0.0030 0.1992; 0.5017 0.2432 0.1935; 0.3305 0.1898 0.4332; 0.5250 0.4076 0.4426; 0.3299 0.9951 0.7089; 0.4993 0.2240 0.6828; 0.3328 0.1674 0.9452; 0.4970 0.4155 0.9632; 0.3332 0.5020 0.2079; 0.4808 0.7622 0.1791; 0.3335 0.6964 0.4361; 0.5244 0.9092 0.4324; 0.3136 0.5107 0.6958; 0.4995 0.7505 0.6987; 0.3305 0.6665 0.9434; 0.5009 0.9198 0.9440; 0.6703 0.9995 0.1884; 0.8360 0.2463 0.1910; 0.6717 0.1610 0.4396; 0.8345 0.4132 0.4409; 0.6692 0.9948 0.6916; 0.8322 0.2490 0.6911; 0.6669 0.1669 0.9406; 0.8350 0.4144 0.9408; 0.6713 0.4805 0.1874; 0.8545 0.7617 0.1839; 0.6690 0.6652 0.4609; 0.8347 0.9140 0.4412; 0.6869 0.5082 0.6921; 0.8376 0.7530 0.6959; 0.6679 0.6667 0.9489; 0.8344 0.9190 0.9397"}}, "run_times": ["one phase's search with PET-MAD, and its r²SCAN+rVV10 relaxations in our DFT code (96 atoms): 148 s on 4 vCPUs (AMD EPYC).", "one phase's search with PET-MAD, and its r²SCAN+rVV10 relaxations in our DFT code (96 atoms): 117 s on 8 vCPUs (AMD EPYC).", "r²SCAN+rVV10 relaxations and responses to fields and strains, for 1 phase, in our DFT code (96 atoms): 828 s on 8 vCPUs (AMD EPYC).", "the phases relaxed again in r²SCAN, in our DFT code, with steps from PET-MAD (96 atoms): 51 s on 4 vCPUs (AMD EPYC).", "r²SCAN relaxations and responses to fields and strains, for 1 phase, in our DFT code (96 atoms): 469 s on 8 vCPUs (AMD EPYC).", "the phases relaxed again in PBEsol, in our DFT code, with steps from PET-MAD (96 atoms): 37 s on 4 vCPUs (AMD EPYC).", "PBEsol relaxations and responses to fields and strains, for 1 phase, in our DFT code (96 atoms): 358 s on 8 vCPUs (AMD EPYC).", "the phases relaxed again in LDA, in our DFT code, with steps from PET-MAD (96 atoms): 36 s on 4 vCPUs (AMD EPYC).", "LDA relaxations and responses to fields and strains, for 1 phase, in our DFT code (96 atoms): 344 s on 8 vCPUs (AMD EPYC).", "HSE06 relaxations and responses to fields and strains, for 1 phase, in our DFT code (96 atoms): 105 s on one H200."]}